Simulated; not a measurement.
{"formula": "Mn2NbSe6", "space_group": "C2/m", "property": "lattice thermal conductivity", "of": {"temperature_K": 300}, "method": {"name": "the phonons' Boltzmann equation by relaxation times, with three-phonon and isotope scattering but none by electrons or spins, and wave-like tunnelling between branches, on forces from r²SCAN+rVV10", "program": "The DFT code and phono3py 4.13, with our own scripts for the force constants", "known_error": "In our tests near 300 K, some in PBEsol, crystals that were too anharmonic for this method or had imaginary modes came out at 0.3 to 4 times the measured value."}, "notes": ["The crystal is taken as perfectly ordered, and any mixing of its elements on one kind of site, as in a solid solution, would usually lower the conductivity, and greatly if their masses differ widely.", "The forces are those of the ferromagnetic state that was calculated, at 0 K. Heat that the spins carry is left out, and so is their scattering of phonons. That scattering would lower the lattice's part, above all where the spins are disordered. In r²SCAN+rVV10 the crystal has no gap, or one of under 0.1 eV. Heat that electrons carry, which is most of a good metal's, is left out, and so is their scattering of phonons. In our test, InAs, InSb and black phosphorus, whose calculated gaps are under 0.1 eV, came within 13% of their measured conductivities. Cu, TiC and θ-TaN came within 15% of the lattice's part in published calculations that have that scattering, but W was 4 times as high. Al was about 2 to 3.5 times as high as published even without it. TiN, HfN, TaC and NbC, which were checked for their high values, were 4 to 9 times as high as published lattice parts.", "An element's sites are numbered in the order in which the structure lists them.", "The supercells' electrons are smeared by 0.2 eV, which weakens any anomaly that comes from the Fermi surface.", "Wavevectors q are in the reciprocal axes of the conventional cell.", "The remaining notes are on the crystal's structure and ground state.", "Without a U, r²SCAN+rVV10 can turn an insulating sulfide or selenide with moments into a metal, as r²SCAN did GaV₄S₈ in our tests, though most such metals had no gap in HSE06 either.", "r²SCAN+rVV10 can give a metal moments that are too large, or that the real one lacks, and can choose the wrong order."], "caution": "Some of these results are doubtful; see the notes after them.", "values": {"conductivity_W_per_m_K": null}, "structure": {"cell": {"a": 13.425, "b": 3.561, "c": 8.561, "beta": 106.36}, "sites": [["Mn", "4i", 0.3322, 0, 0.6672], ["Nb", "2a", 0, 0, 0], ["Se", "4i", 0.1448, 0, 0.5235], ["Se", "4i", 0.1967, 0, 0.1415], ["Se", "4i", 0.4735, 0, 0.2061]], "relaxed_in": "r²SCAN+rVV10", "starting_structure": "a calculated one from the Alexandria database"}, "ground_state": {"method": "r²SCAN+rVV10", "program": "dft", "energy_above_hull_meV_per_atom": 43, "magnetic_order": "ferromagnetic"}, "notes_on_the_results": {"notes": ["The conductivity isn't settled, since the fitted force constants give imaginary phonons, among them one of 34i cm⁻¹ at q = (1, 2/13, 0) (in the Brillouin zone of C2/m), moving the atoms mostly along b, with 78% of its kinetic energy on Nb and 19% on Se (12% on Se3), so the crystal may be unstable at 0 K in this method, though the error from the fit or the k-points can be as large in a soft mode.", "With the imaginary modes simply left out, phono3py gives 0.95 W/(m K) at 300 K, as a mean over directions, with principal values from 0.25 to 1.8. That is by relaxation times and tunnelling, and without four-phonon scattering. It may be far off, and counts as no value. In our test in DFT, five real crystals with modes of up to 110i cm⁻¹ came out at 0.3 to 1.9 times their measured conductivities.", "In its harmonic spectrum, by frozen waves, a mode at Γ or on the zone's boundary is too soft, beside the calculation's noise, to be sure of its frequency or that it's real."]}, "run_times": {"this_property": ["Drawing of randomly displaced supercells: 2 s on 4 vCPUs (AMD EPYC).", "r²SCAN+rVV10 single point, 162 runs (spin-polarised): from 25 s (27 atoms, 3×3×3 k-mesh) to 2.2 min (45 atoms, 40 k-points) on 16 vCPUs (AMD EPYC), summing to 2.8 h.", "phono3py, harmonic phonons, after a fit of force constants to given forces (9 atoms, 1,050 q-points): 42 s on 16 vCPUs (AMD EPYC).", "phono3py, phonon Boltzmann transport by relaxation times with three-phonon scattering, after a fit of force constants to given forces (9 atoms, 1,050 q-points): 4.3 min on 16 vCPUs (AMD EPYC).", "Together these used 46 vCPU-hours."]}}